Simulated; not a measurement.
{"formula": "Sc6SbAs5", "space_group": "C2/m", "property": "orbital make-up of the electronic states", "method": {"name": "r²SCAN, with Löwdin's projections of the states", "program": "our DFT code", "known_error": "In our tests on 61 crystals, our DFT code and VASP agreed within 0.05 eV on a centre and 1 point on a share nine times in ten, but another choice of orbitals often changes a share by 10 to 60% of itself, and typically moves a centre by 0.1 eV, or by 0.3 for an early metal's d and 0.7 for a metal's p."}, "notes": ["Our DFT code projects the states on free atoms' orbitals, made orthogonal by Löwdin's method, and our own script averages over energy, so counts and shares are approximate.", "A shell's centre is the mean energy of the middle 80% of its filled states, over all its element's atoms, and its marks are the means around their 10% and 90% points. Its count includes its share of the bonds, so a formally empty shell has one too.", "Energies are from the Fermi level, and states are counted down to −17 eV. A shell may have gaps between its marks, so its centre is a mean and needn't be a level. Weight in a distant band can pull a mark far out, and the centre too.", "Densities of states are of both spins, and are converged to about 5%, except beside narrow peaks and in dips. Those at the Fermi level are averaged over about 0.1 eV, so beside a steep edge they take in its tail.", "The rest of the states lies in shells that aren't named, such as most elements' outer s, or in no orbital, as between the atoms. Most metals' empty p shells aren't projected on, so their neighbours' counts and shares take in part of that weight.", "The d shell of Sc is wide enough to take in part of the neighbours' states, so its weight in the filled states and at the Fermi level can be too high.", "These states are calculated without spin–orbit coupling, which would split Sb 5p."], "structure": {"cell": {"a": 6.798, "b": 11.766, "c": 6.785, "beta": 109.56}, "sites": [["Sc", "4i", 0.2608, 0, 0.7451], ["Sc", "8j", 0.2414, 0.3271, 0.7433], ["Sb", "2a", 0, 0, 0], ["As", "2d", 0, 0.5, 0.5], ["As", "4g", 0, 0.333, 0], ["As", "4h", 0, 0.1634, 0.5]], "relaxed_in": "r²SCAN", "starting_structure": "a calculated one from the Alexandria database"}, "values": {"filled_shells": {"Sc 3d": {"electrons_per_atom": 1.8, "centre_eV": null, "lower_mark_eV": null, "upper_mark_eV": -1.1}, "Sb 5s": {"electrons_per_atom": 1.6, "centre_eV": -9.33, "lower_mark_eV": -9.6, "upper_mark_eV": -7.9}, "Sb 5p": {"electrons_per_atom": 4.0, "centre_eV": -2.37, "lower_mark_eV": -4.2, "upper_mark_eV": -1.0}, "As 4s": {"electrons_per_atom": 1.6, "centre_eV": -10.75, "lower_mark_eV": -11.4, "upper_mark_eV": -9.7}, "As 4p": {"electrons_per_atom": 4.1, "centre_eV": -2.68, "lower_mark_eV": -4.2, "upper_mark_eV": -1.4}}, "states_at_the_fermi_level_per_eV_per_atom": 0.12, "mean_states_per_eV_per_atom_in_ranges_from_the_fermi_level": {"−1.5 to 0 eV": 0.3, "−0.3 to 0 eV": 0.11, "0 to 0.3 eV": 0.13, "0 to 1.5 eV": 0.33}, "shares_at_the_fermi_level_percent": {"Sc 3d": 63, "As 4p": 25, "Sb 5p": 8, "the rest": 4}, "states_at_the_fermi_level_per_eV_per_atom_of_its_element": {"Sc 3d": 0.15, "Sb 5s": 0.0, "Sb 5p": 0.12, "As 4s": 0.0, "As 4p": 0.072}}, "ground_state": {"method": "r²SCAN", "program": "our DFT code", "energy_above_hull_meV_per_atom": 20, "magnetic_order": "none"}, "notes_on_the_results": {"notes": ["Part of Sc 3d lies far down, among the s bands, which pull its lower mark down to −7.2 eV, and can pull its centre too, which comes out at −2.44 eV, so neither is given as a value.", "Within 1.5 eV of the Fermi level the density of states, per eV and atom and averaged over about 0.1 eV, is highest (0.71) at the upper end of that range. Within 1.5 eV of the Fermi level it is lowest (0.11) at −0.30 eV."]}, "run_times": {"this_property": ["Our DFT code, r²SCAN single point with density of states (12 atoms, 294 k-points, 1,584-point k-mesh for the density of states): 63 s on 16 vCPUs (AMD EPYC)."]}}